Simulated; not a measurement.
{"formula": "Cu2AsTeSe2", "space_group": "Cmc2_1", "property": "Bader charges", "method": {"name": "r²SCAN, with Bader's analysis of the density", "program": "our DFT code", "known_error": "In our tests on over 100 crystals, our DFT code's and VASP's mean charges of an element differed by 0.01 e in the median, and by about 0.3 e at most, in perchlorates, where our DFT code's match a calculation with all the electrons."}, "notes": ["A Bader charge is not an oxidation state: in a salt it's usually smaller, and in an alloy it also counts how the atoms share the space.", "Our own script averages the atoms' charges, and gives any maximum of the density on a bond between two like atoms of a non-metal or metalloid to those atoms.", "Electrons between the atoms, as in an electride, count as an atom's unless the density has a maximum there.", "The values leave out spin–orbit coupling."], "structure": {"cell": {"a": 11.72, "b": 7.627, "c": 6.463}, "sites": [["Cu", "8b", 0.1826, 0.1489, 0], ["As", "4a", 0, 0.2979, 0.4562], ["Te", "4a", 0, 0.2861, 0.8599], ["Se", "8b", 0.1797, 0.1454, 0.3679]], "relaxed_in": "r²SCAN", "starting_structure": "a calculated one from the Alexandria database"}, "values": {"mean_charges_e": {"Cu": 0.4, "As": 0.33, "Te": -0.14, "Se": -0.5}, "mean_basin_volumes_Å3": {"Cu": 15.5, "As": 23.9, "Te": 35.1, "Se": 27.2}}, "ground_state": {"method": "r²SCAN", "program": "our DFT code", "energy_above_hull_meV_per_atom": 63, "magnetic_order": "none"}, "run_times": {"this_property": ["Our DFT code, r²SCAN single point with Bader charges (12 atoms, 360 k-points): 42 s on 16 vCPUs (Intel Xeon)."]}}